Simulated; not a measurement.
{"formula": "TaAu3", "space_group": "P4/mmm", "property": "orbital make-up of the electronic states", "method": {"name": "r²SCAN, with Löwdin's projections of the states", "program": "our DFT code", "known_error": "In our tests on 61 crystals, our DFT code and VASP agreed within 0.05 eV on a centre and 1 point on a share nine times in ten, but another choice of orbitals often changes a share by 10 to 60% of itself, and typically moves a centre by 0.1 eV, or by 0.3 for an early metal's d and 0.7 for a metal's p."}, "notes": ["Our DFT code projects the states on free atoms' orbitals, made orthogonal by Löwdin's method, and our own script averages over energy, so counts and shares are approximate.", "A shell's centre is the mean energy of the middle 80% of its filled states, over all its element's atoms, and its marks are the means around their 10% and 90% points. Its count includes its share of the bonds, so a formally empty shell has one too.", "Energies are from the Fermi level, and states are counted down to −12 eV, or −17 for Ta 5d. A shell may have gaps between its marks, so its centre is a mean and needn't be a level. Weight in a distant band can pull a mark far out, and the centre too.", "Densities of states are of both spins, and are converged to about 5%, except beside narrow peaks and in dips. Those at the Fermi level are averaged over about 0.1 eV, so beside a steep edge they take in its tail.", "The rest of the states lies in shells that aren't named, such as most elements' outer s, or in no orbital, as between the atoms. Most metals' empty p shells aren't projected on, so their neighbours' counts and shares take in part of that weight.", "These states are calculated without spin–orbit coupling, which would split Au 5d and Ta 5d."], "structure": {"cell": {"a": 2.93, "c": 8.128}, "sites": [["Ta", "1a", 0, 0, 0], ["Au", "1b", 0, 0, 0.5], ["Au", "2h", 0.5, 0.5, 0.2423]], "relaxed_in": "r²SCAN", "starting_structure": "a calculated one from the Alexandria database"}, "values": {"filled_shells": {"Ta 5d": {"electrons_per_atom": 4.1, "centre_eV": -2.71, "lower_mark_eV": -6.5, "upper_mark_eV": -0.4}, "Au 5d": {"electrons_per_atom": 9.6, "centre_eV": -4.85, "lower_mark_eV": -6.7, "upper_mark_eV": -2.7}}, "states_at_the_fermi_level_per_eV_per_atom": 0.52, "mean_states_per_eV_per_atom_in_ranges_from_the_fermi_level": {"−1.5 to 0 eV": 0.52, "−0.3 to 0 eV": 0.48, "0 to 0.3 eV": 0.57, "0 to 1.5 eV": 0.45}, "shares_at_the_fermi_level_percent": {"Ta 5d": 54, "Au 5d": 18, "the rest": 28}, "states_at_the_fermi_level_per_eV_per_atom_of_its_element": {"Ta 5d": 1.12, "Au 5d": 0.12}}, "ground_state": {"method": "r²SCAN", "program": "our DFT code", "energy_above_hull_meV_per_atom": 2, "magnetic_order": "none"}, "notes_on_the_results": {"notes": ["Within 1.5 eV of the Fermi level the density of states, per eV and atom and averaged over about 0.1 eV, is highest (0.62) at −1.15 eV. Within 1.5 eV of the Fermi level it is lowest (0.37) at +0.85 eV."]}, "run_times": {"this_property": ["Our DFT code, r²SCAN single point with density of states (4 atoms, 720 k-points, 3,872-point k-mesh for the density of states): 22 s on 4 vCPUs (AMD EPYC)."]}}